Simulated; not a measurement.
{"formula": "Ni5O8", "space_group": "C2/m", "property": "Raman spectrum", "method": {"name": "harmonic modes at Γ, from force constants by displacements in r²SCAN+U, and Raman tensors by perturbation theory in PBEsol, with Placzek's formula for a powder's areas at 532 nm and 300 K, off resonance", "program": "The DFT code, with our own scripts for the modes, their symmetries and their areas", "known_error": "In our tests on 11 magnets with a gap, ten of them with a U, half of 62 measured Raman lines were met within 1.2%, and nine in ten within 3.8%."}, "notes": ["Strongest means of largest area. Widths aren't calculated, and a narrow line may stand taller.", "At third order the DFT code takes a magnet only in a GGA without a U, whose gap is usually far too narrow, and the response may then be several times too large. So the lines' areas, the permittivity and any longitudinal frequency are unsettled, and nothing that rests on them counts as a value.", "Only a few kinds of bond are examined in naming a mode's motion, so it may also stretch others.", "Scattering by magnons is left out.", "The remaining notes are on the crystal's structure and ground state.", "In our tests on oxides of divalent Mn or Ni, the gap in r²SCAN with a U was mostly too narrow, by up to 1.8 eV.", "r²SCAN+U can choose the wrong magnetic order, or give one to a crystal that really has none."], "caution": "Some of these results are doubtful; see the notes after them.", "values": {"lines_allowed_by_symmetry": 18, "strongest_line_cm-1": null, "strongest_line_percent_of_area": null, "strongest_line_efficiency_1e-9_per_cm_per_sr": null, "total_efficiency_1e-9_per_cm_per_sr": null, "lines": [{"frequency_cm-1": 188, "symmetry": "Ag", "area_percent_of_strongest": null, "kinetic_energy_and_motion": "Ni 89%"}, {"frequency_cm-1": 208, "symmetry": "Ag", "area_percent_of_strongest": null, "kinetic_energy_and_motion": "Ni 97%"}, {"frequency_cm-1": 235, "symmetry": "Bg", "area_percent_of_strongest": null, "kinetic_energy_and_motion": "Ni 80%, O 20%"}, {"frequency_cm-1": 286, "symmetry": "Bg", "area_percent_of_strongest": null, "kinetic_energy_and_motion": "Ni 63%, O 37%"}, {"frequency_cm-1": 331, "symmetry": "Bg", "area_percent_of_strongest": null, "kinetic_energy_and_motion": "Ni 84%, O 16%"}, {"frequency_cm-1": 334, "symmetry": "Ag", "area_percent_of_strongest": null, "kinetic_energy_and_motion": "O 87%"}, {"frequency_cm-1": 386, "symmetry": "Bg", "area_percent_of_strongest": null, "kinetic_energy_and_motion": "O 72%, Ni 28%"}, {"frequency_cm-1": 425, "symmetry": "Ag", "area_percent_of_strongest": null, "kinetic_energy_and_motion": "Ni 70%, O 30%"}, {"frequency_cm-1": 470, "symmetry": "Ag", "area_percent_of_strongest": null, "kinetic_energy_and_motion": "O 98%"}, {"frequency_cm-1": 483, "symmetry": "Bg", "area_percent_of_strongest": null, "kinetic_energy_and_motion": "O 94%; stretches Ni–O"}, {"frequency_cm-1": 521, "symmetry": "Ag", "area_percent_of_strongest": null, "kinetic_energy_and_motion": "O 93%; stretches Ni–O"}, {"frequency_cm-1": 533, "symmetry": "Bg", "area_percent_of_strongest": null, "kinetic_energy_and_motion": "O 89%; stretches Ni–O"}, {"frequency_cm-1": 577, "symmetry": "Ag", "area_percent_of_strongest": null, "kinetic_energy_and_motion": "O 88%; stretches Ni–O"}, {"frequency_cm-1": 580, "symmetry": "Bg", "area_percent_of_strongest": null, "kinetic_energy_and_motion": "O 82%, Ni 18%; stretches Ni–O"}, {"frequency_cm-1": 601, "symmetry": "Ag", "area_percent_of_strongest": null, "kinetic_energy_and_motion": "O 99%; stretches Ni–O"}, {"frequency_cm-1": 618, "symmetry": "Bg", "area_percent_of_strongest": null, "kinetic_energy_and_motion": "O 91%; stretches Ni–O"}, {"frequency_cm-1": 654, "symmetry": "Ag", "area_percent_of_strongest": null, "kinetic_energy_and_motion": "O 98%; stretches Ni–O"}, {"frequency_cm-1": 688, "symmetry": "Ag", "area_percent_of_strongest": null, "kinetic_energy_and_motion": "O 93%; stretches Ni–O"}], "optical_modes_by_where_symmetry_allows_them": {"Raman": "10Ag + 8Bg", "infrared": "7Au + 11Bu"}, "mean_electronic_permittivity_in_PBEsol": null}, "structure": {"cell": {"a": 9.289, "b": 5.593, "c": 4.775, "beta": 97.27}, "sites": [["Ni", "2a", 0, 0, 0], ["Ni", "4h", 0, 0.252, 0.5], ["Ni", "4i", 0.2908, 0, 0.9365], ["O", "4i", 0.1033, 0, 0.3541], ["O", "4i", 0.3897, 0, 0.6068], ["O", "8j", 0.1165, 0.2285, 0.8512]], "relaxed_in": "r²SCAN+U (U = 2.4 eV on Ni)", "starting_structure": "a guess, made by putting other elements into another crystal's structure, and relaxing or resizing it with learned potentials"}, "ground_state": {"method": "r²SCAN+U", "program": "dft", "energy_above_hull_meV_per_atom": 83, "magnetic_order": "antiferromagnetic"}, "notes_on_the_results": {"notes": ["By the unsettled areas, the line of largest area, at 654 cm⁻¹ and of symmetry Ag, has an efficiency of 236116 × 10⁻⁹ per cm and steradian, and 26% of the area of all the lines. Together, they have 899845 × 10⁻⁹ per cm and steradian.", "The line at 208 cm⁻¹ is 67% as strong as the strongest, so the calculation's error could make them change places.", "In the vibration at 654 cm⁻¹, with the largest move of an atom taken as 0.1 Å, the first-order changes of length include −0.07 to +0.10 Å for Ni–O (1.83 to 2.06 Å long, and changing most at 1.96).", "For the three strongest lines by the unsettled areas, the sites with at least 15% of the kinetic energy are: O3 (88%) in the Ag line at 654 cm⁻¹; Ni3 (96%) in the Ag line at 208 cm⁻¹; O1 (47%) and O3 (45%) in the Ag line at 521 cm⁻¹. An element's sites are numbered in the structure's order.", "With a least direct gap of only 0.43 eV in PBEsol, the Raman strengths are rough, and in our test a gap of 1.2 eV gave ZnO the wrong strongest line. They grow fast as a gap narrows, so any error in the gap shows in them, and a laser of 2.33 eV that is near the real gap, or above it, gives other strengths, by resonance.", "A separate calculation of its harmonic spectrum, by frozen waves, found no imaginary mode at its own wavevectors."]}, "run_times": {"this_property": ["r²SCAN+U finite-difference Γ-point phonons with their ground state (13 atoms, 192 k-points, spin-polarised): 5.9 min on 16 vCPUs (AMD EPYC).", "PBEsol single point (13 atoms, 80 k-points, spin-polarised): 17 s on 4 vCPUs (Intel Xeon).", "PBEsol single point (13 atoms, 320 k-points, spin-polarised): 15 s on 16 vCPUs (Intel Xeon).", "PBEsol DFPT Raman tensors and χ⁽²⁾ with their ground state (13 atoms, 5×5×5 k-mesh, 12×12×12 k-mesh for the field's response in a reduced basis, spin-polarised): 2.2 h on 32 vCPUs (Intel Xeon).", "PBEsol single point with band energies, 3 runs (13 atoms, 320 k-points, spin-polarised): from 17 s (bands at 283 k-points) to 18 s (bands at 39 k-points) on 16 vCPUs, summing to 52 s.", "Together these used 73 vCPU-hours."]}}